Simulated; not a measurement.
{"material": "Hf on In₂AsP(110)", "family": "semiconductors under one contact", "design": {"semiconductor": "In2AsP", "face": "(110)", "contact": "Hf"}, "name": "Hf on In₂AsP(110)", "semiconductor": "In2AsP", "semiconductor_face": "(110)", "contact": "Hf", "contact_structure": "hcp", "contact_space_group": "P6_3/mmc", "spin": "none, so any magnetic order is left out", "terminating_element": null, "segregated_element": null, "method": "Periodic cells of alternating semiconductor and contact, each with two interfaces and its own orientation of the contact, which takes the strain. The learned potential PET-MAD chose each cell's endings and arrangement. Our DFT code then relaxed all but the semiconductor's middle in r²SCAN (PAW, 480 eV). A barrier joins r²SCAN's Fermi level to the bulk's HSE06 band edges through the electrostatic potential in that middle, with spin–orbit coupling in the valence edge. It and the interface energy are means of the cell's two interfaces. The interface energy is against the bulk semiconductor and the strained contact, whose strain energy is the learned potential's, at the chemical potentials given, which are in the middle of any range that is left free, and against the pure element for any added atoms. That with no reservoir has each cell at the potentials that favour it least, of those that the two crystals allow with the difference between the two mixed elements held as given. A relaxation has settled once its forces are under 0.12 eV/Å and the next step promises under 0.03 eV, or once they are under 0.35 eV/Å and two steps have gained under 0.03 eV.", "check_against_measurements": {"summary": "The calculated electron barriers were compared with 84 published values, for cleanly laid metals and a few silicides on 16 semiconductors, and their difference between two semiconductors under one contact was 0.42 eV off (root mean square), or 0.38 eV without two partly finished cases. Diamond, SiC, GaN and ZnO were then set aside, as their barriers had been 0.6 to 1.2 eV off in separate checks of changing the contact, and on the other eleven it was 0.30 eV off, against 0.58 eV for predicting none, with barriers that were 0.16 eV too low on average, and nearly 0.4 eV on ZnS, ZnTe and CdTe. The difference between two contacts on one III–V crystal was worse than predicting none, and so was that between two nitrides or other such compounds on Si or Ge. On Ge, counting a later comparison, six of the seven contacts that were calculated under 0.35 eV measure 0.49 to 0.60. The ordered alloys, InAs, GaSb, AlSb, AlP, BP, BAs, BeTe, CdSe, the polar faces of CdS, compound contacts on any of these but Si and Ge, hole barriers, interface energies and the effect of changing the face are unchecked.", "properties": {"electron barrier": {"bar": "missed, with an error in a change of 0.42 eV, against a bar of 0.40 and 1.50 for predicting no change, once two partly finished cases are counted", "least_change_taken_as_resolved": "0.45 eV"}}, "failed": {"a barrier's change between two contacts on one III–V crystal": "an error in a change of 0.22 eV, against a bar of 0.40 and 0.17 for predicting no change", "a barrier's change between two nitrides or other such compounds on Si or Ge": "an error in a change of 0.36 eV, against a bar of 0.40 and 0.26 for predicting no change"}}, "notes": ["arsenic's chemical potential is against its layers as r²SCAN relaxed them, which lie much further apart than in grey arsenic", "every interface is clean and at 0 K; the search lets the outer 3 to 4 Å of each crystal mix, which for a reactive metal can take up most or all of the contact, as that may be only 11 Å thick", "the search is short and can miss the lowest arrangement, and the barriers have no image lowering or band bending", "the k-mesh is shifted to leave out the zone's centre, so states at a band's very edge aren't sampled; a negative barrier means that the Fermi level lies in the band, and its size is rough", "VASP supplied the band edges' small steps from the k-mesh to the true extrema, and the spin–orbit shift", "the two mixed elements' chemical potentials differ as the energies of formation of InAs and InP do, or as nearly as the contact allows", "In₂AsP is an ordered crystal, which stands for the alloy with equal parts"], "caution": "Some of these results are doubtful; see the notes after them.", "electron_barrier_eV": 0.03, "hole_barrier_eV": 0.72, "hse06_band_gap_eV": 0.75, "interface_energy_J_per_m2": null, "interface_energy_with_no_reservoir_J_per_m2": null, "values_are": "means over the cells", "cells_without_a_result": 0, "barrier_standard_error_eV": 0.14, "barrier_standard_error_is": "from the 0.14 eV by which such a contact's cells usually scatter", "chemical_potentials_against_the_elements_eV": {"In": -0.37, "As": -0.39, "P": -0.37, "Hf": 0.0}, "cells": [{"contact_face": "(0001)", "contact_strains_percent": [5.6, -0.9], "area_angstrom2": 102.0, "formula": "As25Hf76In48P31", "electron_barrier_eV": 0.03, "hole_barrier_eV": 0.72, "interface_energy_J_per_m2": null, "rough_electron_barriers_at_the_semiconductors_upper_and_lower_faces_from_the_field_in_its_middle_eV": [0.16, -0.11], "k_mesh": [4, 2, 1], "largest_force_eV_per_angstrom": 0.107, "relaxation_settled": true, "thickest_mixed_layer_angstrom": 4.4, "contact_atoms": 76, "contact_atoms_over_3.6_angstrom_from_the_semiconductors": 33, "structure_from_the_learned_potential": {"lattice_angstrom": [[8.496, 0.0, 0.0], [0.0, 12.002, 0.0], [-2.945, -1.826, 43.072]], "species": ["Hf", "Hf", "Hf", "Hf", "Hf", "Hf", "Hf", "Hf", "Hf", "Hf", "Hf", "P", "P", "P", "As", "P", "P", "Hf", "Hf", "Hf", "Hf", "Hf", "Hf", "Hf", "Hf", "As", "As", "P", "Hf", "Hf", "As", "In", "In", "In", "In", "In", "P", "In", "P", "P", "In", "P", "In", "As", "As", "As", "As", "In", "In", "In", "In", "In", "P", "In", "P", "In", "P", "In", "P", "As", "As", "As", "As", "In", "In", "In", "In", "In", "P", "In", "P", "In", "P", "In", "P", "As", "As", "As", "As", "In", "In", "In", "In", "In", "P", "In", "P", "In", "P", "In", "P", "As", "In", "As", "In", "In", "In", "As", "As", "In", "In", "P", "P", "P", "In", "P", "In", "As", "In", "As", "In", "Hf", "In", "In", "In", "In", "P", "In", "As", "Hf", "Hf", "P", "Hf", "Hf", "Hf", "Hf", "Hf", "Hf", "Hf", "Hf", "In", "As", "As", "P", "P", "P", "Hf", "Hf", "Hf", "Hf", "Hf", "Hf", "Hf", "Hf", "Hf", "Hf", "Hf", "Hf", "Hf", "Hf", "Hf", "Hf", "Hf", "Hf", "Hf", "Hf", "Hf", "Hf", "Hf", "Hf", "Hf", "Hf", "Hf", "Hf", "Hf", "Hf", "Hf", "Hf", "Hf", "Hf", "Hf", "Hf", "Hf", "Hf", "Hf", "Hf", "Hf", "Hf", "Hf", "Hf"], "cartesian_positions_angstrom": [[1.508, 6.098, -15.046], [7.982, 8.479, -15.09], [3.152, 0.657, -14.958], [3.892, 4.167, -15.026], [4.945, 7.261, -15.048], [6.165, 1.732, -14.992], [0.94, 2.966, -14.89], [2.622, 9.226, -14.659], [5.446, 10.443, -14.446], [0.166, -0.152, -14.534], [6.9, 4.868, -14.999], [0.636, 9.766, -13.212], [5.404, 3.399, -13.087], [6.47, 8.109, -13.063], [3.259, 6.526, -13.027], [6.697, 0.231, -12.892], [1.718, 1.367, -12.768], [0.658, 7.443, -12.267], [4.383, 1.092, -12.247], [2.658, 3.859, -12.246], [7.8, 2.474, -12.285], [4.288, 8.672, -11.81], [2.211, 10.985, -11.791], [5.859, 5.733, -12.184], [7.211, 10.156, -11.606], [8.62, 4.924, -12.931], [4.679, 10.943, -10.301], [4.196, 2.507, -10.162], [1.771, 1.728, -10.084], [6.402, 1.025, -9.889], [0.33, 11.384, -9.844], [6.811, 7.53, -9.919], [1.542, 8.64, -9.713], [3.819, 5.126, -9.89], [0.058, 4.36, -9.953], [4.258, 11.986, -7.534], [2.178, 1.571, -7.494], [8.507, 5.929, -7.485], [6.421, 1.524, -7.438], [2.018, 7.581, -7.41], [4.196, 6.123, -7.372], [6.398, 7.43, -7.355], [0.092, 0.151, -7.264], [0.0, 10.502, -5.309], [0.0, 4.501, -5.309], [4.248, 10.502, -5.309], [4.248, 4.501, -5.309], [6.372, 8.954, -5.309], [6.372, 2.953, -5.309], [2.124, 8.954, -5.309], [2.124, 2.953, -5.309], [0.0, 0.047, -3.186], [6.372, 7.501, -3.186], [0.0, 6.048, -3.186], [6.372, 1.5, -3.186], [4.248, 0.047, -3.186], [2.124, 7.501, -3.186], [4.248, 6.048, -3.186], [2.124, 1.5, -3.186], [0.0, 10.502, -1.062], [0.0, 4.501, -1.062], [4.248, 10.502, -1.062], [4.248, 4.501, -1.062], [6.372, 8.954, -1.062], [6.372, 2.953, -1.062], [2.124, 8.954, -1.062], [2.124, 2.953, -1.062], [0.0, 0.047, 1.062], [6.372, 7.501, 1.062], [0.0, 6.048, 1.062], [6.372, 1.5, 1.062], [4.248, 0.047, 1.062], [2.124, 7.501, 1.062], [4.248, 6.048, 1.062], [2.124, 1.5, 1.062], [0.0, 10.502, 3.186], [0.0, 4.501, 3.186], [4.248, 10.502, 3.186], [4.248, 4.501, 3.186], [6.372, 8.954, 3.186], [6.372, 2.953, 3.186], [2.124, 8.954, 3.186], [2.124, 2.953, 3.186], [0.0, 0.047, 5.309], [6.372, 7.501, 5.309], [0.0, 6.048, 5.309], [6.372, 1.5, 5.309], [4.248, 0.047, 5.309], [2.124, 7.501, 5.309], [4.248, 6.048, 5.309], [2.124, 1.5, 5.309], [4.223, 4.368, 7.273], [6.359, 9.075, 7.324], [8.451, 4.409, 7.343], [2.177, 9.013, 7.457], [2.076, 2.869, 7.472], [6.333, 2.842, 7.506], [0.026, 10.54, 7.514], [4.255, 10.61, 7.545], [0.093, 6.1, 9.286], [4.296, 5.985, 9.27], [6.396, 7.477, 9.32], [2.242, 7.44, 9.624], [2.039, 1.488, 9.647], [8.399, 0.04, 9.688], [6.307, 1.56, 9.75], [4.154, 0.01, 9.847], [4.541, 4.109, 11.094], [6.085, 8.888, 11.366], [8.481, 4.67, 11.445], [2.128, 3.012, 11.749], [6.664, 2.798, 12.088], [3.517, 10.32, 12.215], [2.241, 6.934, 12.224], [7.51, 11.352, 12.321], [0.799, 9.221, 13.288], [5.452, 7.131, 13.287], [4.507, 0.755, 13.406], [0.35, 1.745, 13.418], [7.87, 6.299, 13.465], [4.117, 4.899, 13.499], [6.448, 4.279, 14.14], [5.845, 9.475, 14.294], [2.464, 2.53, 15.234], [7.867, 0.066, 15.308], [2.406, 6.949, 15.387], [2.91, 10.419, 15.349], [8.159, 3.192, 15.609], [5.314, 2.562, 15.635], [5.944, 6.33, 15.723], [8.364, 9.062, 15.946], [5.281, 11.728, 16.002], [0.05, 5.837, 16.104], [3.678, 4.788, 16.177], [4.342, 8.385, 16.248], [1.647, 0.353, 16.39], [5.806, 9.739, 17.893], [1.736, 5.176, 18.059], [6.528, 1.142, 18.083], [3.497, 0.09, 18.101], [2.51, 8.718, 18.131], [1.009, 2.123, 18.206], [7.135, 4.334, 18.218], [0.414, 10.914, 18.208], [4.626, 6.487, 18.226], [4.136, 3.214, 18.3], [7.983, 7.429, 18.345], [4.578, 1.335, 20.689], [1.498, 0.251, 20.685], [6.863, 11.16, 20.572], [5.329, 4.703, 20.7], [2.244, 3.555, 20.676], [7.612, 2.45, 20.682], [6.036, 7.931, 20.616], [2.903, 6.813, 20.632], [8.423, 5.656, 20.692], [3.811, 10.101, 20.557], [0.694, 9.047, 20.678], [6.422, 0.988, 23.148], [3.322, 11.901, 23.17], [0.206, 10.834, 23.194], [7.189, 4.326, 23.178], [4.118, 3.205, 23.144], [1.01, 2.116, 23.134], [8.003, 7.612, 23.189], [4.907, 6.542, 23.185], [1.804, 5.42, 23.175], [5.641, 9.784, 23.153], [2.576, 8.724, 23.183], [4.548, 1.328, 25.658], [1.422, 0.298, 25.662], [6.814, 11.166, 25.734], [5.213, 4.604, 25.648], [2.197, 3.512, 25.593], [7.585, 2.437, 25.608], [6.255, 8.046, 25.659], [3.047, 6.909, 25.63], [8.382, 5.744, 25.685], [3.803, 9.972, 25.804], [0.78, 8.948, 25.804]]}, "structure_relaxed_in_r2scan": {"lattice_angstrom": [[8.496, 0.0, 0.0], [0.0, 12.002, 0.0], [-2.961, -1.851, 43.006]], "species": ["Hf", "Hf", "Hf", "Hf", "Hf", "Hf", "Hf", "Hf", "Hf", "Hf", "Hf", "P", "P", "P", "As", "P", "P", "Hf", "Hf", "Hf", "Hf", "Hf", "Hf", "Hf", "Hf", "As", "As", "P", "Hf", "Hf", "As", "In", "In", "In", "In", "In", "P", "In", "P", "P", "In", "P", "In", "As", "As", "As", "As", "In", "In", "In", "In", "In", "P", "In", "P", "In", "P", "In", "P", "As", "As", "As", "As", "In", "In", "In", "In", "In", "P", "In", "P", "In", "P", "In", "P", "As", "As", "As", "As", "In", "In", "In", "In", "In", "P", "In", "P", "In", "P", "In", "P", "As", "In", "As", "In", "In", "In", "As", "As", "In", "In", "P", "P", "P", "In", "P", "In", "As", "In", "As", "In", "Hf", "In", "In", "In", "In", "P", "In", "As", "Hf", "Hf", "P", "Hf", "Hf", "Hf", "Hf", "Hf", "Hf", "Hf", "Hf", "In", "As", "As", "P", "P", "P", "Hf", "Hf", "Hf", "Hf", "Hf", "Hf", "Hf", "Hf", "Hf", "Hf", "Hf", "Hf", "Hf", "Hf", "Hf", "Hf", "Hf", "Hf", "Hf", "Hf", "Hf", "Hf", "Hf", "Hf", "Hf", "Hf", "Hf", "Hf", "Hf", "Hf", "Hf", "Hf", "Hf", "Hf", "Hf", "Hf", "Hf", "Hf", "Hf", "Hf", "Hf", "Hf", "Hf", "Hf"], "cartesian_positions_angstrom": [[1.546, 6.081, -15.01], [7.987, 8.431, -15.136], [3.187, 0.774, -15.007], [3.904, 4.111, -15.009], [4.915, 7.238, -15.042], [6.183, 1.834, -15.076], [0.93, 3.001, -14.9], [2.65, 9.253, -14.684], [5.46, 10.431, -14.606], [0.263, -0.124, -14.63], [6.951, 4.867, -14.973], [0.662, 9.799, -13.256], [5.424, 3.422, -13.052], [6.472, 8.201, -13.1], [3.241, 6.533, -12.929], [6.698, 0.225, -13.169], [1.749, 1.401, -12.785], [0.577, 7.482, -12.257], [4.482, 1.072, -12.276], [2.759, 3.858, -12.174], [7.752, 2.397, -12.318], [4.298, 8.726, -11.865], [2.188, 11.04, -11.781], [5.959, 5.789, -12.228], [7.193, 10.307, -11.726], [8.649, 4.915, -12.845], [4.711, 10.959, -10.343], [4.014, 2.434, -10.186], [1.617, 1.74, -10.039], [6.38, 1.12, -9.865], [0.242, 11.381, -9.831], [6.792, 7.652, -9.978], [1.542, 8.591, -9.73], [4.769, 4.826, -9.768], [-0.484, 4.19, -9.873], [4.226, 11.967, -7.554], [2.145, 1.558, -7.481], [8.5, 5.875, -7.552], [6.361, 1.535, -7.407], [2.049, 7.518, -7.437], [4.243, 6.107, -7.414], [6.434, 7.479, -7.399], [0.037, 0.165, -7.253], [0.0, 10.502, -5.309], [0.0, 4.501, -5.309], [4.248, 10.502, -5.309], [4.248, 4.501, -5.309], [6.372, 8.954, -5.309], [6.372, 2.953, -5.309], [2.124, 8.954, -5.309], [2.124, 2.953, -5.309], [0.0, 0.047, -3.186], [6.372, 7.501, -3.186], [0.0, 6.048, -3.186], [6.372, 1.5, -3.186], [4.248, 0.047, -3.186], [2.124, 7.501, -3.186], [4.248, 6.048, -3.186], [2.124, 1.5, -3.186], [0.0, 10.502, -1.062], [0.0, 4.501, -1.062], [4.248, 10.502, -1.062], [4.248, 4.501, -1.062], [6.372, 8.954, -1.062], [6.372, 2.953, -1.062], [2.124, 8.954, -1.062], [2.124, 2.953, -1.062], [0.0, 0.047, 1.062], [6.372, 7.501, 1.062], [0.0, 6.048, 1.062], [6.372, 1.5, 1.062], [4.248, 0.047, 1.062], [2.124, 7.501, 1.062], [4.248, 6.048, 1.062], [2.124, 1.5, 1.062], [0.0, 10.502, 3.186], [0.0, 4.501, 3.186], [4.248, 10.502, 3.186], [4.248, 4.501, 3.186], [6.372, 8.954, 3.186], [6.372, 2.953, 3.186], [2.124, 8.954, 3.186], [2.124, 2.953, 3.186], [0.0, 0.047, 5.309], [6.372, 7.501, 5.309], [0.0, 6.048, 5.309], [6.372, 1.5, 5.309], [4.248, 0.047, 5.309], [2.124, 7.501, 5.309], [4.248, 6.048, 5.309], [2.124, 1.5, 5.309], [4.206, 4.38, 7.28], [6.353, 9.08, 7.34], [8.459, 4.396, 7.326], [2.173, 9.024, 7.452], [2.08, 2.85, 7.507], [6.322, 2.859, 7.519], [0.019, 10.553, 7.515], [4.25, 10.629, 7.547], [0.114, 6.128, 9.234], [4.274, 6.036, 9.257], [6.409, 7.47, 9.33], [2.235, 7.509, 9.634], [2.012, 1.479, 9.687], [8.378, -0.012, 9.771], [6.318, 1.565, 9.746], [4.144, 0.006, 9.904], [4.469, 4.107, 11.044], [6.276, 8.784, 11.458], [8.555, 4.785, 11.464], [2.111, 2.964, 11.84], [6.709, 2.966, 12.009], [3.632, 10.34, 12.306], [2.154, 6.699, 12.209], [7.509, 11.295, 12.395], [0.925, 9.153, 13.284], [5.276, 7.155, 13.393], [4.5, 0.864, 13.367], [0.218, 1.694, 13.428], [7.827, 6.424, 13.545], [4.172, 4.827, 13.504], [6.507, 4.293, 14.176], [5.878, 9.447, 14.343], [2.466, 2.53, 15.16], [7.867, 0.017, 15.356], [2.382, 6.891, 15.388], [2.904, 10.449, 15.374], [8.162, 3.129, 15.69], [5.326, 2.553, 15.637], [5.91, 6.276, 15.778], [8.458, 9.049, 15.932], [5.275, 11.716, 16.017], [0.029, 5.8, 16.129], [3.635, 4.75, 16.183], [4.307, 8.373, 16.266], [1.645, 0.417, 16.417], [5.828, 9.715, 17.892], [1.73, 5.199, 18.104], [6.499, 1.136, 18.144], [3.522, 0.122, 18.133], [2.517, 8.669, 18.196], [0.984, 2.114, 18.31], [7.146, 4.312, 18.276], [0.464, 10.893, 18.222], [4.601, 6.484, 18.258], [4.191, 3.249, 18.326], [8.011, 7.429, 18.363], [4.564, 1.338, 20.695], [1.512, 0.222, 20.706], [6.886, 11.166, 20.526], [5.377, 4.75, 20.713], [2.271, 3.612, 20.665], [7.583, 2.467, 20.694], [6.014, 7.946, 20.606], [2.886, 6.78, 20.664], [8.44, 5.633, 20.721], [3.859, 10.146, 20.527], [0.699, 9.066, 20.683], [6.449, 0.958, 23.109], [3.354, 11.861, 23.153], [0.201, 10.799, 23.167], [7.196, 4.305, 23.183], [4.136, 3.215, 23.106], [1.038, 2.121, 23.075], [8.026, 7.595, 23.15], [4.931, 6.558, 23.203], [1.822, 5.402, 23.19], [5.656, 9.79, 23.1], [2.603, 8.739, 23.114], [4.578, 1.362, 25.557], [1.416, 0.316, 25.556], [6.78, 11.188, 25.649], [5.199, 4.54, 25.606], [2.196, 3.462, 25.554], [7.62, 2.433, 25.559], [6.287, 8.094, 25.617], [3.022, 6.929, 25.602], [8.325, 5.752, 25.676], [3.807, 9.956, 25.684], [0.772, 8.933, 25.753]]}}], "notes_on_the_results": {"why_null": "Values of interface_energy_J_per_m2 and interface_energy_with_no_reservoir_J_per_m2 that aren't known to be sound are left out.", "notes": ["in cell 1 the two interfaces together are rich in the semiconductor's anions, as the search could choose among a face's endings and add atoms; a real contact with fewer to draw on could have another barrier", "at electron barriers under 0.10 eV the Fermi level is inside r²SCAN's own conduction band, whose electrons may hold the barrier up", "in its cell the two crystals have mixed, so the interface isn't abrupt: the barrier there is that of the mixed layer found, and not of the contact's own crystal and face, and the interface energy includes the heat of that reaction, as far as this thin cell and short search let it go", "the search could add or remove atoms at the chemical potentials given, as if from a reservoir"]}, "run_times": ["structure search with the learned potential PET-MAD, 4 runs (163 to 180 atoms): 542 to 894 s each on 16 vCPUs (AMD EPYC, Intel Xeon).", "r²SCAN relaxation in our DFT code (180 atoms): 609 s on 60 vCPUs (Intel Xeon).", "r²SCAN single point in our DFT code (180 atoms): 1,090 s on 60 vCPUs (Intel Xeon)."]}